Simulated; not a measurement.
{"material": "amorphous Er₀.₇Al₀.₃O₀.₉₁N₀.₃₉ on monolayer WSe₂", "family": "amorphous insulators on monolayer channels", "design": {"channel": "WSe2", "host": "Er", "guest": "Al", "share": 0.3, "nitrogen": 0.3}, "what": "one periodic stack of amorphous Er₀.₇Al₀.₃O₀.₉₁N₀.₃₉ and monolayer WSe₂, with two interfaces", "formula": "Al17Er40W12H8N23O55Se24", "method": "A stack is periodic, with one perfect trigonal prismatic sheet of 12 formula units between the two faces of a film of the insulator. The film was melted and quenched alone by the learned potential PET-MAD, with every mass set to 25 u, and four hydrogens on each face, which extra anions balance (two H₂O in an oxide). Restraints kept it within 21 Å, the anions apart, and each hydrogen on an anion near its face. That potential, with D3's dispersion, laid the sheet on the film and set the stack's height. Then r²SCAN+rVV10 relaxed its atoms for up to about eight steps at Γ, and r²SCAN at one other k-point lined up the sheet and the film's middle by the potentials at their atoms. The insulator's edges are medians over 6 cells of the glass alone, which PET-MAD quenched and r²SCAN relaxed. They are from PBE0 with 1/ε∞ of exact exchange, in one snapshot of PET-MAD's zero-point and 300 K vibrations. The sheet is cut from the 2H crystal, as r²SCAN+rVV10 relaxes that. Its edges are the free sheet's in HSE06, each moved as spin–orbit coupling moves r²SCAN's. The code is our DFT code, but for the crystal, the spin–orbit shifts and the glass's ε∞, which are VASP's.", "check_against_measurements": {"summary": "This method failed its check, against 20 barriers for holes by photoemission on MoS₂ and WS₂ of one or more layers. A change of insulator was 1.31 eV off (root mean square), where 0.5 was allowed and predicting no change gives 1.28. The values were 1.0 eV off, and the worst, one each of TiO₂ and ZnO, 2.5 eV. Three changes of channel on silica were 0.95 eV off, against 0.57. Six conduction edges by internal photoemission were from 0.4 eV too low to 1.4 eV too high. These figures are from before hydrogen was tethered to the anions in the melt. The channel's gap, which the barrier for electrons subtracts, is unchecked, as are the density, the permittivity and the bonds.", "properties": {}}, "known_limit": "Where our DFT code holds a lanthanide's 4f shell in the core, it uses pslibrary's PAW files with an added f projector. That projector was set by agreement with VASP, so a repeat in VASP isn't wholly independent.", "caveats": ["The barriers rest on the dipoles of the film's faces, which the potential and the assumed amount of hydrogen set, and the standard errors leave that out. The potential feels no long-range field, and nothing keeps a film unpolarised. So a stack's barriers are for the film's middle, between faces whose own can differ by 2 eV. An insulator that is grown on a sheet may meet it quite differently, and its screening of the sheet's gap isn't included.", "A stack has a gap if r²SCAN gives it over 0.3 eV at its one k-point. The others are averaged in, and the mean is unsound if they are the majority.", "The learned potential treated Er as Y. DFT has Er with its 4f shell in the core, so the edges leave out any 4f levels.", "By our own rule, a cell is partly crystallised if its cations' strongest Bragg peak is over half a perfect crystal's. Glassy ones have 0.15 to 0.4 of it, and some lie between.", "The hybrid's gaps of these glasses can miss those of real films by about 2 eV either way. Silica's is 9.9 eV against a measured 8.9 (Afanas'ev and Stesmans, 2000).", "The quick quench leaves defects in some films, such as molecules of water, or silicon with under four anions."], "this_stack": {"electron_barrier_ev": 2.27, "hole_barrier_ev": 0.014, "r2scan_gap_at_one_k_point_ev": 0.544}, "mean_of_all_stacks": {"electron_barrier_ev": 2.279, "hole_barrier_ev": 0.004, "percent_with_a_gap": 87.5}, "partly_crystallised": false, "strongest_bragg_peak_of_the_cations": 0.307, "closest_pair_across_without_hydrogen": {"atoms": "Se–O", "angstrom": 2.94}, "hydrogens_on_no_anion": 0, "oxygens_with_two_or_more_hydrogens": 0, "quench_ps": 14.4, "structure_from_learned_potential": {"lattice_angstrom": [[11.424, 0.0, 0.0], [-5.712, 9.894, 0.0], [0.0, 0.0, 26.958]], "sites_fractional": [["W", 0.1536, 0.6844, 0.055], ["Se", 0.8226, 0.3515, 0.9922], ["Se", 0.8196, 0.3508, 0.1164], ["W", 0.319, 0.0158, 0.0533], ["Se", 0.9881, 0.6833, 0.9924], ["Se", 0.9867, 0.685, 0.1162], ["W", 0.1534, 0.1852, 0.0553], ["Se", 0.8206, 0.851, 0.9923], ["Se", 0.8246, 0.8537, 0.1141], ["W", 0.3181, 0.5179, 0.0559], ["Se", 0.9886, 0.1869, 0.9931], ["Se", 0.9868, 0.1846, 0.117], ["W", 0.4882, 0.8527, 0.0542], ["Se", 0.1537, 0.5179, 0.9933], ["Se", 0.1527, 0.5186, 0.1178], ["W", 0.4867, 0.3521, 0.0543], ["Se", 0.1543, 0.0199, 0.9919], ["Se", 0.1545, 0.017, 0.116], ["W", 0.655, 0.6841, 0.0544], ["Se", 0.3183, 0.3537, 0.9948], ["Se", 0.321, 0.3511, 0.1172], ["W", 0.8218, 0.0196, 0.054], ["Se", 0.4864, 0.6833, 0.9936], ["Se", 0.4878, 0.6857, 0.1155], ["W", 0.657, 0.1846, 0.0539], ["Se", 0.3203, 0.8492, 0.9922], ["Se", 0.3218, 0.8532, 0.1158], ["W", 0.8212, 0.5175, 0.0542], ["Se", 0.4891, 0.1839, 0.9935], ["Se", 0.4858, 0.1825, 0.1138], ["W", 0.989, 0.8511, 0.0534], ["Se", 0.6534, 0.5173, 0.9923], ["Se", 0.6541, 0.5166, 0.1158], ["W", 0.9874, 0.3522, 0.0553], ["Se", 0.6548, 0.0175, 0.9921], ["Se", 0.6554, 0.0187, 0.1156], ["Er", 0.9242, 0.0669, 0.3636], ["O", 0.0658, 0.3057, 0.6585], ["Er", 0.9333, 0.899, 0.2361], ["O", 0.8001, 0.915, 0.6471], ["O", 0.7302, 0.1319, 0.618], ["Al", 0.3239, 0.2534, 0.7833], ["Al", 0.731, 0.9823, 0.602], ["Er", 0.2862, 0.9351, 0.7875], ["O", 0.9926, 0.3143, 0.5481], ["N", 0.4335, 0.9443, 0.42], ["O", 0.8371, 0.4276, 0.6115], ["Er", 0.3198, 0.9753, 0.36], ["O", 0.1881, 0.3121, 0.4586], ["O", 0.2712, 0.2322, 0.7195], ["N", 0.5036, 0.0507, 0.763], ["O", 0.8658, 0.1833, 0.2994], ["N", 0.1289, 0.015, 0.3736], ["O", 0.3474, 0.5902, 0.8743], ["Er", 0.3687, 0.4853, 0.3333], ["Er", 0.1858, 0.1563, 0.8766], ["Al", 0.2431, 0.0927, 0.6798], ["Er", 0.6339, 0.2867, 0.7789], ["Er", 0.982, 0.2527, 0.4659], ["Er", 0.6259, 0.6859, 0.6478], ["O", 0.8923, 0.2496, 0.395], ["Er", 0.9219, 0.1991, 0.8083], ["O", 0.3122, 0.5655, 0.7261], ["O", 0.325, 0.0967, 0.2893], ["Er", 0.0888, 0.2984, 0.2675], ["N", 0.2484, 0.089, 0.8166], ["O", 0.9855, 0.6905, 0.428], ["O", 0.6913, 0.1234, 0.4866], ["O", 0.2508, 0.3334, 0.8246], ["Al", 0.3807, 0.4785, 0.5694], ["Er", 0.3602, 0.7371, 0.5912], ["Al", 0.6528, 0.0509, 0.7865], ["Er", 0.9473, 0.8652, 0.5926], ["N", 0.8368, 0.9002, 0.3091], ["O", 0.1954, 0.2695, 0.3357], ["Al", 0.9204, 0.5714, 0.4794], ["Er", 0.5399, 0.2596, 0.303], ["N", 0.9687, 0.68, 0.5358], ["O", 0.1612, 0.7623, 0.3424], ["O", 0.6209, 0.6617, 0.8302], ["O", 0.6018, 0.5179, 0.69], ["O", 0.4723, 0.2052, 0.3825], ["Er", 0.6886, 0.6714, 0.298], ["Er", 0.2992, 0.1169, 0.5714], ["O", 0.5335, 0.7415, 0.4583], ["Er", 0.6444, 0.4581, 0.3968], ["O", 0.8129, 0.5066, 0.7833], ["N", 0.7995, 0.1056, 0.7356], ["O", 0.2854, 0.4802, 0.2576], ["Al", 0.9794, 0.5374, 0.7752], ["O", 0.7617, 0.6579, 0.373], ["O", 0.4448, 0.4348, 0.4102], ["Al", 0.7092, 0.6061, 0.5271], ["N", 0.1217, 0.0467, 0.6285], ["O", 0.7845, 0.7727, 0.5056], ["Al", 0.4206, 0.7414, 0.7137], ["N", 0.6728, 0.7334, 0.2156], ["Al", 0.1047, 0.4913, 0.5355], ["N", 0.0243, 0.4864, 0.4747], ["N", 0.5949, 0.2206, 0.2247], ["O", 0.6993, 0.9551, 0.8244], ["N", 0.5063, 0.3831, 0.7926], ["O", 0.1185, 0.5925, 0.5883], ["O", 0.5454, 0.4503, 0.3147], ["Er", 0.6764, 0.9665, 0.2924], ["N", 0.5153, 0.716, 0.311], ["Er", 0.9746, 0.8763, 0.4632], ["O", 0.6911, 0.9826, 0.3772], ["O", 0.6656, 0.2731, 0.6966], ["Er", 0.7694, 0.2674, 0.5532], ["Er", 0.4574, 0.4719, 0.8589], ["Er", 0.875, 0.3002, 0.6793], ["N", 0.0226, 0.4262, 0.8127], ["Er", 0.0842, 0.6503, 0.2708], ["O", 0.5874, 0.8641, 0.5692], ["Er", 0.4264, 0.6896, 0.2349], ["Al", 0.1839, 0.1163, 0.308], ["Er", 0.7058, 0.9113, 0.4931], ["O", 0.7177, 0.6162, 0.5927], ["N", 0.4169, 0.58, 0.6244], ["O", 0.4012, 0.2909, 0.9032], ["Al", 0.6208, 0.7955, 0.7999], ["O", 0.904, 0.0235, 0.4471], ["Er", 0.2785, 0.4064, 0.6772], ["N", 0.7208, 0.4758, 0.4844], ["Er", 0.2473, 0.5822, 0.8024], ["O", 0.8642, 0.0245, 0.559], ["O", 0.9688, 0.0923, 0.8681], ["Er", 0.2931, 0.2142, 0.424], ["O", 0.2809, 0.3093, 0.5865], ["O", 0.2426, 0.9553, 0.7105], ["Er", 0.4201, 0.984, 0.2357], ["O", 0.984, 0.5028, 0.7106], ["Er", 0.6438, 0.1353, 0.3994], ["N", 0.0339, 0.4715, 0.3194], ["N", 0.1072, 0.9619, 0.5257], ["Er", 0.6237, 0.3803, 0.64], ["O", 0.7116, 0.7935, 0.7429], ["N", 0.0848, 0.1075, 0.2538], ["N", 0.145, 0.7047, 0.7781], ["Er", 0.9722, 0.7899, 0.3498], ["Er", 0.1267, 0.7255, 0.6938], ["Er", 0.0564, 0.19, 0.5958], ["N", 0.3174, 0.8956, 0.5541], ["O", 0.5747, 0.8642, 0.684], ["Er", 0.1071, 0.5841, 0.3924], ["Er", 0.4546, 0.024, 0.4941], ["Al", 0.5467, 0.3469, 0.5105], ["O", 0.4089, 0.1627, 0.6481], ["O", 0.7389, 0.2055, 0.8215], ["O", 0.4622, 0.7704, 0.7786], ["O", 0.2833, 0.5393, 0.5347], ["Er", 0.6808, 0.5825, 0.7653], ["O", 0.51, 0.4895, 0.5257], ["Er", 0.3682, 0.5283, 0.4603], ["Al", 0.9622, 0.596, 0.5955], ["Al", 0.7473, 0.9419, 0.7078], ["O", 0.9869, 0.7231, 0.6381], ["Al", 0.8815, 0.3216, 0.3367], ["O", 0.56, 0.9165, 0.2246], ["N", 0.4012, 0.1912, 0.49], ["O", 0.3007, 0.588, 0.3938], ["O", 0.3322, 0.7881, 0.6701], ["N", 0.9402, 0.7268, 0.271], ["O", 0.7307, 0.329, 0.3503], ["Er", 0.5003, 0.0452, 0.683], ["O", 0.2813, 0.7665, 0.2369], ["Er", 0.4895, 0.7975, 0.3877], ["Al", 0.1441, 0.8248, 0.5362], ["O", 0.5813, 0.2799, 0.5652], ["O", 0.5145, 0.0301, 0.3126], ["H", 0.6765, 0.6705, 0.1894], ["H", 0.6687, 0.8068, 0.1954], ["H", 0.6828, 0.223, 0.2161], ["H", 0.5872, 0.2821, 0.1992], ["H", 0.4536, 0.2556, 0.9183], ["H", 0.3921, 0.6684, 0.8954], ["H", 0.8811, 0.0128, 0.8727], ["H", 0.9929, 0.4303, 0.8483]]}, "structure_after_r2scan": {"lattice_angstrom": [[11.424, 0.0, 0.0], [-5.712, 9.894, 0.0], [0.0, 0.0, 26.958]], "sites_fractional": [["W", 0.1766, 0.7439, 0.0542], ["Se", 0.8439, 0.4096, 0.9914], ["Se", 0.8432, 0.4106, 0.1157], ["W", 0.3422, 0.0764, 0.0528], ["Se", 0.011, 0.7439, 0.9915], ["Se", 0.0087, 0.7433, 0.1158], ["W", 0.1767, 0.2439, 0.0534], ["Se", 0.8427, 0.9103, 0.9917], ["Se", 0.8446, 0.9106, 0.116], ["W", 0.3419, 0.5774, 0.0542], ["Se", 0.0092, 0.2439, 0.9918], ["Se", 0.0107, 0.244, 0.1159], ["W", 0.5108, 0.9115, 0.0543], ["Se", 0.1764, 0.5778, 0.9919], ["Se", 0.1757, 0.5771, 0.1165], ["W", 0.5082, 0.4099, 0.0521], ["Se", 0.1752, 0.0767, 0.9909], ["Se", 0.1768, 0.0772, 0.1154], ["W", 0.6769, 0.7435, 0.0538], ["Se", 0.3416, 0.4131, 0.9916], ["Se", 0.3436, 0.4101, 0.1157], ["W", 0.8432, 0.0768, 0.0539], ["Se", 0.5096, 0.744, 0.9923], ["Se", 0.5095, 0.7435, 0.1159], ["W", 0.6777, 0.2431, 0.0536], ["Se", 0.3436, 0.9092, 0.9918], ["Se", 0.3437, 0.9123, 0.1161], ["W", 0.8437, 0.5766, 0.053], ["Se", 0.5118, 0.2428, 0.9915], ["Se", 0.5085, 0.2441, 0.1138], ["W", 0.01, 0.9104, 0.0534], ["Se", 0.6766, 0.5776, 0.9909], ["Se", 0.6756, 0.5736, 0.114], ["W", 0.0103, 0.4111, 0.0539], ["Se", 0.6769, 0.0763, 0.9917], ["Se", 0.6774, 0.0777, 0.1164], ["Er", 0.9247, 0.0562, 0.3677], ["O", 0.044, 0.2731, 0.6606], ["Er", 0.9291, 0.8868, 0.2459], ["O", 0.7965, 0.9066, 0.6429], ["O", 0.7499, 0.1319, 0.6128], ["Al", 0.3138, 0.2305, 0.7783], ["Al", 0.7264, 0.9713, 0.5967], ["Er", 0.2648, 0.913, 0.7835], ["O", 0.9984, 0.3037, 0.5492], ["N", 0.4375, 0.9394, 0.4283], ["O", 0.8269, 0.4157, 0.6116], ["Er", 0.3194, 0.9668, 0.37], ["O", 0.1882, 0.3065, 0.4607], ["O", 0.2614, 0.212, 0.7154], ["N", 0.4834, 0.0194, 0.7647], ["O", 0.8648, 0.1668, 0.3057], ["N", 0.1253, 0.0015, 0.3795], ["O", 0.3458, 0.584, 0.862], ["Er", 0.3701, 0.4754, 0.3404], ["Er", 0.1702, 0.1483, 0.8692], ["Al", 0.2344, 0.0718, 0.676], ["Er", 0.619, 0.2555, 0.777], ["Er", 0.9817, 0.2418, 0.4688], ["Er", 0.64, 0.6766, 0.6495], ["O", 0.8879, 0.2343, 0.3991], ["Er", 0.9068, 0.1848, 0.8047], ["O", 0.2479, 0.5399, 0.7123], ["O", 0.3225, 0.077, 0.2969], ["Er", 0.0926, 0.2887, 0.2785], ["N", 0.2351, 0.0709, 0.8144], ["O", 0.9918, 0.6861, 0.4308], ["O", 0.6991, 0.1237, 0.4867], ["O", 0.2408, 0.3161, 0.817], ["Al", 0.3815, 0.4803, 0.577], ["Er", 0.3619, 0.7417, 0.585], ["Al", 0.6358, 0.0212, 0.7855], ["Er", 0.9425, 0.8497, 0.5896], ["N", 0.8339, 0.8797, 0.3168], ["O", 0.2002, 0.2593, 0.3416], ["Al", 0.9184, 0.5663, 0.4818], ["Er", 0.5332, 0.2447, 0.3085], ["N", 0.9689, 0.6735, 0.538], ["O", 0.1678, 0.7524, 0.3485], ["O", 0.6134, 0.6337, 0.8213], ["O", 0.6165, 0.4994, 0.6837], ["O", 0.4664, 0.1954, 0.3856], ["Er", 0.685, 0.6543, 0.3044], ["Er", 0.2878, 0.1024, 0.5696], ["O", 0.5302, 0.7258, 0.4595], ["Er", 0.6364, 0.4357, 0.4006], ["O", 0.7944, 0.4721, 0.7836], ["N", 0.7873, 0.0858, 0.7358], ["O", 0.2845, 0.4706, 0.2655], ["Al", 0.9635, 0.5155, 0.7721], ["O", 0.765, 0.6269, 0.3725], ["O", 0.4446, 0.4261, 0.4142], ["Al", 0.7052, 0.6075, 0.5236], ["N", 0.1155, 0.0336, 0.6255], ["O", 0.7832, 0.7659, 0.4951], ["Al", 0.4061, 0.6936, 0.6929], ["N", 0.6745, 0.7251, 0.2213], ["Al", 0.1046, 0.4815, 0.5388], ["N", 0.0181, 0.475, 0.4786], ["N", 0.5693, 0.1873, 0.228], ["O", 0.6598, 0.9073, 0.8203], ["N", 0.4957, 0.3581, 0.7875], ["O", 0.1136, 0.5799, 0.5918], ["O", 0.5378, 0.4335, 0.3184], ["Er", 0.674, 0.9449, 0.3018], ["N", 0.5172, 0.7038, 0.3175], ["Er", 0.9807, 0.8776, 0.4609], ["O", 0.6884, 0.962, 0.3857], ["O", 0.648, 0.2362, 0.6969], ["Er", 0.7791, 0.2673, 0.5517], ["Er", 0.4415, 0.4556, 0.849], ["Er", 0.8594, 0.2755, 0.678], ["N", 0.015, 0.4066, 0.8071], ["Er", 0.0935, 0.6426, 0.2791], ["O", 0.5804, 0.8719, 0.5609], ["Er", 0.429, 0.6771, 0.2429], ["Al", 0.183, 0.1001, 0.3152], ["Er", 0.7074, 0.9054, 0.4878], ["O", 0.7306, 0.6487, 0.5869], ["N", 0.4214, 0.5872, 0.6339], ["O", 0.3774, 0.2863, 0.9024], ["Al", 0.6039, 0.7594, 0.7882], ["O", 0.9116, 0.0235, 0.448], ["Er", 0.2524, 0.3778, 0.6757], ["N", 0.7162, 0.4708, 0.4856], ["Er", 0.2348, 0.5685, 0.7908], ["O", 0.86, 0.0057, 0.5544], ["O", 0.9535, 0.0766, 0.8634], ["Er", 0.2911, 0.2077, 0.4277], ["O", 0.271, 0.3123, 0.5947], ["O", 0.2411, 0.9359, 0.7064], ["Er", 0.4168, 0.962, 0.2499], ["O", 0.9613, 0.4772, 0.708], ["Er", 0.6437, 0.1187, 0.4031], ["N", 0.0322, 0.459, 0.3256], ["N", 0.1033, 0.9544, 0.5244], ["Er", 0.6068, 0.3373, 0.6409], ["O", 0.7063, 0.7714, 0.7332], ["N", 0.0791, 0.0938, 0.2628], ["N", 0.1283, 0.6855, 0.7744], ["Er", 0.9718, 0.7746, 0.354], ["Er", 0.1224, 0.6886, 0.6893], ["Er", 0.0405, 0.1676, 0.5968], ["N", 0.3138, 0.8938, 0.5546], ["O", 0.569, 0.8595, 0.6775], ["Er", 0.1057, 0.5724, 0.3981], ["Er", 0.4675, 0.0286, 0.5009], ["Al", 0.546, 0.3401, 0.5138], ["O", 0.4011, 0.1405, 0.645], ["O", 0.7225, 0.1753, 0.8214], ["O", 0.4479, 0.7113, 0.7597], ["O", 0.2882, 0.5399, 0.5389], ["Er", 0.6736, 0.5519, 0.7601], ["O", 0.5061, 0.4814, 0.5323], ["Er", 0.3684, 0.5169, 0.4649], ["Al", 0.9564, 0.5852, 0.5972], ["Al", 0.7378, 0.929, 0.7028], ["O", 0.9852, 0.7125, 0.6401], ["Al", 0.8779, 0.3074, 0.3416], ["O", 0.5613, 0.9035, 0.2342], ["N", 0.3997, 0.1866, 0.492], ["O", 0.2979, 0.5759, 0.3991], ["O", 0.3282, 0.7778, 0.662], ["N", 0.9551, 0.7242, 0.275], ["O", 0.7223, 0.3081, 0.3529], ["Er", 0.4696, 0.0042, 0.6844], ["O", 0.2827, 0.7476, 0.2408], ["Er", 0.4787, 0.7854, 0.3936], ["Al", 0.1422, 0.8188, 0.534], ["O", 0.5836, 0.2598, 0.5637], ["O", 0.5118, 0.0091, 0.3231], ["H", 0.684, 0.6702, 0.1934], ["H", 0.6691, 0.8021, 0.2042], ["H", 0.6589, 0.1953, 0.2179], ["H", 0.5555, 0.2477, 0.2038], ["H", 0.4286, 0.2409, 0.898], ["H", 0.4071, 0.6725, 0.8753], ["H", 0.8687, 0.9917, 0.8647], ["H", 0.9994, 0.4176, 0.844]]}, "definitions": "The barrier for holes is the channel's valence edge less the insulator's, and that for electrons is the insulator's conduction edge less the channel's. By our own rule, the glass's valence edge passes over one filled level for every 20 anions, which in oxides usually puts it 0.2 to 0.7 eV under the highest, and with nitrogen can put it further. Its conduction edge passes over up to as many empty levels that are spread over fewer than ten atoms.", "run_times": ["r²SCAN and HSE06 on the channel in our DFT code, 2 runs (3 to 12 atoms): 24 to 45 s each on 16 vCPUs (AMD EPYC, Intel Xeon).", "melt, quench and vibrations of the glass with PET-MAD, 6 runs (106 atoms): 1,478 to 2,058 s each on 4 vCPUs (AMD EPYC).", "r²SCAN relaxation of the glass in our DFT code, 6 runs (106 atoms): 102 to 420 s each on 16 vCPUs (AMD EPYC).", "levels of the glass in our DFT code, once with HSE06 and twice with dielectric-dependent PBE0, 6 runs (106 atoms): 199 to 638 s each on 16 vCPUs (AMD EPYC, Intel Xeon).", "melt and quench of the film with PET-MAD, 16 runs (143 atoms): 1,095 to 1,635 s each on 4 vCPUs (AMD EPYC, Intel Xeon).", "relaxation of the sheet on the film with PET-MAD and D3, 16 runs (179 atoms): 256 to 771 s each on 4 vCPUs (AMD EPYC, Intel Xeon).", "r²SCAN+rVV10 relaxation of the stack in our DFT code, 16 runs (179 atoms): 114 to 290 s each on 16 vCPUs (AMD EPYC, Intel Xeon)."]}